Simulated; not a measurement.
{"formula": "SrNiNpS3", "space_group": "Cmcm", "property": "effective masses", "method": {"name": "r²SCAN without spin–orbit coupling or phonons, as the bare bands' conductivity masses, averaged over each edge's carriers at 300 K", "program": "The DFT code and BoltzTraP2 26.3.1", "known_error": "We have no test on magnets or on f bands, whose masses depend strongly on the functional."}, "notes": ["A carrier's mass is the harmonic mean over directions.", "The distance to the next band is the least at one k-point, among the states within 0.1 eV of the edge.", "A density-of-states mass is that of one band with both spins which would hold as many carriers.", "The moments are held in their order, which a real crystal may have lost at 300 K. Another order, even of nearly the same energy, can halve or double a heavy mass.", "In reality an actinide's 5f bands are much changed by spin–orbit coupling and by correlation, which are left out, so the figures for any edge that is made of them are only a rough guide.", "Coordinates of k are in the reciprocal axes of the conventional cell.", "The remaining notes are on the crystal's structure and ground state.", "A partly filled 5f shell has several states in r²SCAN, and a calculation can end in one that is up to 0.1 eV per atom above the lowest, with another gap and another ranking of the magnetic orders.", "The ground state's moments on neptunium are the spins alone, without the orbital moments that spin–orbit coupling brings. The real moments on neptunium, and their order, may be quite different, or they may vanish.", "r²SCAN puts the filled 5f levels of neptunium too high and the empty ones too low, so the real gap may be much wider than r²SCAN's.", "The ground state's two gaps alone don't show whether spin–orbit coupling has inverted the bands.", "r²SCAN can choose the wrong magnetic order, or give one to a crystal that really has none."], "caution": "Some of these results are doubtful; see the notes after them.", "structure": {"cell": {"a": 3.917, "b": 12.869, "c": 10.181}, "sites": [["Sr", "4c", 0, 0.2565, 0.25], ["Ni", "4c", 0, 0.5268, 0.25], ["Np", "4a", 0, 0, 0], ["S", "4c", 0, 0.9309, 0.25], ["S", "8f", 0, 0.3632, 0.5756]], "relaxed_in": "r²SCAN", "starting_structure": "a calculated one from the Alexandria database"}, "values": {"electron_mass_mₑ": 0.69, "electron_masses_by_direction_mₑ": {"along a": 0.32, "along c": 1.1, "along b": 2.9}, "electron_density_of_states_mass_mₑ": 0.53, "effective_density_of_conduction_states_at_300_K_per_cm3": 9.8e+18, "conduction_bottom_at": "zone-boundary point k = (0, 1, 0)", "distance_to_the_next_conduction_band_of_its_spin_eV": 0.45, "distance_to_the_conduction_bottom_of_the_other_spin_eV": 0.9, "hole_mass_mₑ": 2.5, "hole_masses_by_direction_mₑ": {"along a": 1.2, "along b": 5.5, "along c": 6.4}, "hole_density_of_states_mass_mₑ": 2.1, "effective_density_of_valence_states_at_300_K_per_cm3": 7.9e+19, "valence_top_at": "zone-boundary point k = (0, 1, 0)", "distance_to_the_next_valence_band_of_its_spin_eV": 0.0, "distance_to_the_valence_top_of_the_other_spin_eV": 0.25}, "ground_state": {"method": "r²SCAN", "program": "dft", "energy_above_hull_meV_per_atom": 21, "magnetic_order": "ferrimagnetic", "kind_of_order_is_decided_in_this_method": false}, "notes_on_the_results": {"notes": ["HSE06 leaves no gap, so the real crystal may be a semimetal without these band edges.", "The remaining notes are on the crystal's structure and ground state.", "The magnetic order is undecided, since the lowest states are too close to rank with confidence.", "The gap depends on the order: in r²SCAN and on the same k-points, another state, with opposed spins and no net moment, has a gap that is 0.12 eV wider."]}, "run_times": {"this_property": ["r²SCAN single point with band energies, 6 runs (12 atoms, 180 k-points, spin-polarised): from 34 s (bands at 200 k-points) to 94 s (bands at 320 k-points) on 16 vCPUs, summing to 6.1 min.", "BoltzTraP2, band interpolation and Boltzmann transport (12 atoms, 14 bands, 447 irreducible k-points): 16 s on 4 vCPUs (AMD EPYC).", "Together these used 98 vCPU-minutes."]}}